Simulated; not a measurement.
{"formula": "Ba3BPS7", "space_group": "Pnma", "property": "dielectric response", "method": {"name": "r²SCAN perturbation theory for the field, and r²SCAN+rVV10 finite displacements for the vibrations, at 0 K", "program": "dft", "known_error": "In our tests against measurements, in r²SCAN, electronic permittivities of main-group and closed-shell compounds were typically 4% too high (65 crystals), and static ones under 20 were 4% off (85, mostly measured at room temperature)."}, "notes": ["The indices and the reflectance, at normal incidence, hold well below the gap and above the vibrations, and the polarisability is by Clausius and Mossotti's relation. A single permittivity is a mean over directions, and the single index and the reflectance follow from the mean electronic permittivity. The principal indices are listed lowest first, and the birefringence is their spread.", "Tensors have x along a and y in the plane of a and b, and a Born tensor is that of the atom at its site's listed position, with a row for each direction of the field. An element's sites are numbered in the structure's order.", "The listed frequencies are harmonic, at Γ and transverse, with each degenerate set given once. Stability away from Γ wasn't calculated.", "The remaining notes are on the crystal's structure and ground state.", "The gap in r²SCAN+rVV10 is typically 20 to 30% too narrow, by our tests."], "values": {"static_permittivity": 11.3, "electronic_permittivity": 4.57, "ionic_permittivity": 6.7, "refractive_index": 2.14, "principal_refractive_indices": [2.06, 2.172, 2.177], "birefringence": 0.117, "reflectance_below_the_gap": 0.131, "electronic_polarisability_Å3_per_formula_unit": 39.8, "static_permittivity_tensor": [[9.64, 0, 0], [0, 14.1, 0], [0, 0, 10.0]], "electronic_permittivity_tensor": [[4.24, 0, 0], [0, 4.74, 0], [0, 0, 4.72]], "born_charges_e": [{"site": "Ba1", "mean": 2.69, "tensor": [[2.93, 0, 0.04], [0, 2.51, 0], [-0.15, 0, 2.64]]}, {"site": "Ba2", "mean": 2.68, "tensor": [[2.49, 0, 0], [0, 2.81, 0], [-0.02, 0, 2.73]]}, {"site": "Ba3", "mean": 2.76, "tensor": [[2.63, 0, 0.11], [0, 2.54, 0], [0.3, 0, 3.1]]}, {"site": "B", "mean": 1.48, "tensor": [[-0.3, 0, -0.76], [0, 2.18, 0], [-0.67, 0, 2.56]]}, {"site": "P", "mean": 2.54, "tensor": [[2.47, 0, 0.26], [0, 2.52, 0], [0.24, 0, 2.63]]}, {"site": "S1", "mean": -1.69, "tensor": [[-1.54, 0, -0.73], [0, -1.34, 0], [-0.65, 0, -2.19]]}, {"site": "S2", "mean": -1.91, "tensor": [[-1.29, 0, 0.51], [0, -1.43, 0], [0.36, 0, -3.02]]}, {"site": "S3", "mean": -1.59, "tensor": [[-1.83, 0, 0.19], [0, -1.35, 0], [0.13, 0, -1.6]]}, {"site": "S4", "mean": -1.67, "tensor": [[-1.36, 0.16, 0.07], [0.2, -1.99, -0.32], [0.13, -0.2, -1.66]]}, {"site": "S5", "mean": -1.81, "tensor": [[-1.42, -0.16, -0.26], [-0.17, -2.23, -0.06], [-0.14, -0.21, -1.78]]}], "infrared_active_frequencies_cm-1": [26, 51, 55, 58, 59, 64, 66, 68, 78, 85, 96, 99, 101, 103, 103, 111, 115, 117, 120, 122, 124, 127, 129, 140, 146, 149, 152, 159, 167, 169, 202, 222, 223, 253, 266, 271, 273, 290, 292, 308, 311, 429, 429, 454, 455, 468, 470, 560, 561, 561, 574, 589, 831, 836, 851], "permittivity_that_each_adds": [0.09, 0.01, 0.1, 1.74, 0.02, 0.02, 0.4, 0.09, 0.01, 0.02, 0.35, 0.72, 0.01, 0.23, 0.01, 0.11, 0.17, 0.21, 0.27, 0.09, 0.22, 0.29, 0.07, 0.18, 0.31, 0.02, 0.18, 0.11, 0.05, 0.1, 0.01, 0.0, 0.02, 0.02, 0.04, 0.02, 0.02, 0.03, 0.01, 0.0, 0.0, 0.0, 0.0, 0.0, 0.0, 0.0, 0.0, 0.06, 0.07, 0.0, 0.08, 0.0, 0.01, 0.05, 0.07], "other_optical_frequencies_cm-1": [30, 34, 39, 48, 49, 55, 55, 56, 56, 60, 62, 66, 66, 67, 68, 70, 72, 73, 75, 77, 86, 89, 94, 95, 96, 97, 101, 102, 107, 109, 113, 115, 120, 120, 123, 124, 127, 129, 133, 133, 137, 139, 141, 145, 148, 155, 155, 156, 160, 161, 179, 201, 214, 214, 218, 221, 253, 253, 253, 266, 266, 267, 267, 267, 294, 294, 308, 310, 430, 430, 454, 455, 468, 470, 550, 550, 561, 564, 564, 576, 576, 831, 835, 836, 836, 870], "highest_polar_longitudinal_frequency_cm-1": 870}, "structure": {"cell": {"a": 8.809, "b": 6.583, "c": 21.145}, "sites": [["Ba", "4c", 0.0054, 0.25, 0.1016], ["Ba", "4c", 0.4125, 0.25, 0.7753], ["Ba", "4c", 0.4891, 0.25, 0.076], ["B", "4c", 0.2599, 0.25, 0.2259], ["P", "4c", 0.2401, 0.25, 0.9433], ["S", "4c", 0.0939, 0.25, 0.8685], ["S", "4c", 0.2067, 0.25, 0.3094], ["S", "4c", 0.4655, 0.25, 0.9189], ["S", "8d", 0.213, 0.5023, 0.998], ["S", "8d", 0.2215, 0.5152, 0.6814]], "relaxed_in": "r²SCAN+rVV10", "starting_structure": "a measured one from the Crystallography Open Database"}, "ground_state": {"method": "r²SCAN+rVV10", "program": "dft", "energy_above_hull_meV_per_atom": 0, "magnetic_order": "none"}, "notes_on_the_results": {"notes": ["Of the 6.70 that the ions add to the mean permittivity, 1.74 comes from the vibration at 58 cm⁻¹ (kinetic energy 52% Ba and 45% S) and 0.72 from that at 99 cm⁻¹ (55% S, 34% Ba and 11% P). The polar vibrations' mean frequency, weighted by what each adds and taken over inverse squares, is 83 cm⁻¹. That leaves out those under 55 cm⁻¹, which together add only 0.10.", "The lowest optical vibration's kinetic energy is 58% Ba and 37% S, and the highest one's 83% B and 17% S.", "The structure's symmetry forbids piezoelectricity."]}, "run_times": {"this_property": ["r²SCAN+rVV10 finite-difference Γ-point phonons with their ground state (48 atoms, 12 k-points): 9.9 min on 16 vCPUs (AMD EPYC).", "r²SCAN DFPT permittivity and Born charges with their ground state (48 atoms, 12 k-points, further k-points of its own for the field's response): 2.6 min on 16 vCPUs (AMD EPYC).", "Together these used 3.3 vCPU-hours."]}}